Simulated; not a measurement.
{"formula": "HfTe2", "space_group": "P-3m1", "property": "sound speeds, the Debye temperature, and rough estimates of the thermal conductivity", "method": {"name": "Christoffel's equation for sound, starting from the crystal as relaxed in revPBE", "program": "dft", "in_general": "The elastic constants, from strained cells in the ground state's own method, give the speeds and the Debye temperature. Cahill's model gives the conductivity of a glass, and Slack's formula a rough one for the crystal, with no scattering calculated and the anharmonicity guessed from Poisson's ratio. In our test on 51 measured crystals, with r²SCAN's elastic constants, Slack's was typically off by a factor of 2.6, either way. The ground state's own program gives the stresses. Our own scripts fit the elastic constants to them, and apply the published formulas."}, "caution": "Some of these results are doubtful; see the notes after them.", "structure": {"cell": {"a": 4.03, "c": 9.962}, "sites": [["Hf", "1a", 0, 0, 0], ["Te", "2d", "1/3", "2/3", 0.1769]], "relaxed_in": "revPBE", "starting_structure": "a calculated one from the Materials Project"}, "values": {"longitudinal_sound_speed_of_a_polycrystal_in_km/s": null, "shear_sound_speed_of_a_polycrystal_in_km/s": null, "Debye_mean_of_the_sound_speeds_in_km/s": null, "highest_sound_speed_in_any_direction_in_km/s": null, "lowest_sound_speed_in_any_direction_in_km/s": null, "acoustic_impedance_of_a_polycrystal_in_MRayl": null, "Debye_temperature_from_the_elastic_constants_in_K": null, "least_lattice_thermal_conductivity_at_300_K_by_Cahill's_model_in_W/(m_K)": null, "lattice_thermal_conductivity_at_300_K_by_Slack's_formula_in_W/(m_K)": null}, "notes_on_the_results": {"notes": ["Sound, from the elastic constants by the DFT code's revPBE: there are no speeds to give.", "Elastic constants in GPa (atoms relaxed under strains of about 2%, x along a and y in the plane of a and b): C₁₁ = 45.2, C₁₂ = 7.5, C₁₃ = 0.1, C₃₃ = 0.1, C₄₄ = 0.0, C₁₄ = 0.0.", "Hill's mean would give a bulk modulus of 5.9 GPa and a shear modulus of 4.7 GPa. Those may be far off, and don't count as results, since the strain ε₃ costs too little to tell whether the crystal is mechanically stable.", "A strain moves atoms by up to 0.06 Å, so a constant may depend on the strain's size."], "on_the_method": {"caveats": ["Its layers, chains or molecules are all but unbound in this functional, so its volume probably depends on where the relaxation stopped."]}}, "run_times": {"this_calculation": ["revPBE relaxation in a fixed cell for the elastic constants, 5 runs (3 atoms, 2,592 k-points): from 15 s (3 steps) to 2.0 min (4 steps) on 16 vCPUs, summing to 4.5 min.", "revPBE single point for the elastic constants (3 atoms, 2,592 k-points): 12 s on 4 vCPUs (AMD EPYC).", "Together these used 73 vCPU-minutes."]}}